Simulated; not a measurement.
{"formula": "Ti3C2Sb", "space_group": "P6_3/mmc", "property": "plasma frequency and Fermi velocity", "method": {"name": "r²SCAN", "program": "The DFT code and BoltzTraP2 26.3.1", "known_error": "In our tests on 28 metals, its plasma frequencies missed the measured ones by 13% in the median and were mostly too high, most of all in the magnets Fe and FeSn, at 1.7 and 2.6 times the measured."}, "notes": ["BoltzTraP2 interpolated the bands from 1800 irreducible k-points. The sums over the Fermi surface are at 300 K, without spin–orbit coupling. The plasma frequency is Drude's, unscreened. All electrons are taken to have one mean free path λ, which isn't calculated. Correlations that make electrons heavier are left out."], "values": {"plasma_frequency_eV": 4.61, "rms_fermi_velocity_1e5_m_per_s": 5.25, "resistivity_times_mean_free_path_1e-16_ohm_m2": 13.3, "lowest_plasma_frequency_eV": 2.71, "highest_plasma_frequency_eV": 5.31, "resistivity_times_mean_free_path_along_best_axis_1e-16_ohm_m2": 10.1, "resistivity_times_mean_free_path_along_worst_axis_1e-16_ohm_m2": 37.1}, "structure": {"cell": {"a": 3.175, "c": 18.221}, "sites": [["Ti", "2a", 0, 0, 0], ["Ti", "4f", "1/3", "2/3", 0.1267], ["C", "4f", "1/3", "2/3", 0.5698], ["Sb", "2b", 0, 0, 0.25]], "relaxed_in": "r²SCAN", "starting_structure": "a calculated one, made by putting other elements into a structure from the Materials Project or the Crystallography Open Database and relaxing it with the learned potential PET-OMat"}, "ground_state": {"method": "r²SCAN", "program": "dft", "energy_above_hull_meV_per_atom": 0, "magnetic_order": "none"}, "notes_on_the_results": {"notes": ["The plasma frequency is 5.31 eV in the ab plane and 2.71 along c, with a root mean square of 4.61. On their own k-mesh, these sums have 0.39 states per eV and atom at the Fermi level.", "The resistivity times λ is 10.1 × 10⁻¹⁶ Ω m² in the ab plane and 37.1 along c, with a harmonic mean of 13.3."]}, "run_times": {"this_property": ["r²SCAN single point with band energies (12 atoms, 432 k-points, bands at 54 k-points): 14 s on 4 vCPUs (AMD EPYC).", "r²SCAN single point with band energies, 9 runs (12 atoms, 432 k-points): from 8 s (bands at 144 k-points) to 21 s (bands at 900 k-points) on 16 vCPUs (AMD EPYC), summing to 2.2 min.", "BoltzTraP2, band interpolation and Boltzmann transport, 5 runs (12 atoms, 9 bands): from 9 s (54 irreducible k-points) to 48 s (1,800 irreducible k-points) on 4 vCPUs (AMD EPYC), summing to 96 s.", "Together these used 43 vCPU-minutes."]}}